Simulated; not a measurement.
{"formula": "YNiRhGe2", "space_group": "I-4m2", "property": "Bader charges", "method": {"name": "r²SCAN, with Bader's analysis of the density", "program": "our DFT code", "known_error": "In our tests on over 100 crystals, our DFT code's and VASP's mean charges of an element differed by 0.01 e in the median, and by about 0.3 e at most, in perchlorates, where our DFT code's match a calculation with all the electrons."}, "notes": ["A Bader charge is not an oxidation state: in a salt it's usually smaller, and in an alloy it also counts how the atoms share the space.", "Our own script averages the atoms' charges, and gives any maximum of the density on a bond between two like atoms of a non-metal or metalloid to those atoms.", "Electrons between the atoms, as in an electride, count as an atom's unless the density has a maximum there."], "caution": "The crystal's structure or ground state is in some doubt; see the notes after the results.", "structure": {"cell": {"a": 4.05, "c": 10.209}, "sites": [["Y", "2a", 0, 0, 0], ["Ni", "2c", 0, 0.5, 0.25], ["Rh", "2d", 0, 0.5, 0.75], ["Ge", "4e", 0, 0, 0.3775]], "relaxed_in": "r²SCAN", "starting_structure": "a calculated one from the Open Quantum Materials Database"}, "values": {"mean_charges_e": {"Y": 1.75, "Ni": -0.2, "Rh": -0.8, "Ge": -0.38}, "mean_basin_volumes_Å3": {"Y": 15.3, "Ni": 13.8, "Rh": 19.0, "Ge": 17.8}}, "ground_state": {"method": "r²SCAN", "program": "our DFT code", "energy_above_hull_meV_per_atom": 42, "magnetic_order": "antiferromagnetic", "kind_of_order_is_decided_in_this_method": false}, "notes_on_the_results": {"notes": ["The remaining notes are on the crystal's structure and ground state.", "The magnetic order is undecided, since the lowest states are too close to rank with confidence. DFT often gives a metal weak moments that the real one lacks, so this one's may not be real."]}, "run_times": {"this_property": ["Our DFT code, r²SCAN single point with Bader charges (10 atoms, 576 k-points, spin-polarised): 48 s on 16 vCPUs (AMD EPYC)."]}}